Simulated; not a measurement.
{"formula": "CsRbSiSeS2", "space_group": "C2/m", "property": "effective masses", "method": {"name": "r²SCAN+rVV10 without spin–orbit coupling or phonons, as the bare bands' conductivity masses, averaged over each edge's carriers at 300 K", "program": "The DFT code and BoltzTraP2 26.3.1", "known_error": "In our tests against HSE06 with spin–orbit coupling, r²SCAN's mean masses were 8% off for the electrons of 12 semiconductors and 13% off for the holes of nine, which were mostly too light."}, "notes": ["A carrier's mass is the harmonic mean over directions.", "The distance to the next band is the least at one k-point, among the states within 0.1 eV of the edge.", "Coordinates of k are in the reciprocal axes of the conventional cell.", "The remaining notes are on the crystal's structure and ground state.", "The gap in r²SCAN+rVV10 is typically 20 to 30% too narrow, by our tests."], "values": {"electron_mass_mₑ": 1.3, "electron_masses_by_direction_mₑ": {"at 20° from the normal to the bc plane": 0.75, "along b": 1.3, "at 20° from c": 4.4}, "electron_density_of_states_mass_mₑ": 1.8, "effective_density_of_conduction_states_at_300_K_per_cm3": 5.8e+19, "conduction_bottom_at": "zone-boundary point k = (1, 0, −0.5)", "distance_to_the_next_conduction_band_eV": 0.52, "hole_mass_mₑ": 1.8, "hole_masses_by_direction_mₑ": {"along b": 1.0, "at 18° from [101]": 2.1, "at 4° from [10−1]": 4.2}, "hole_density_of_states_mass_mₑ": 2.1, "effective_density_of_valence_states_at_300_K_per_cm3": 7.6e+19, "valence_top_at": "Γ", "distance_to_the_next_valence_band_eV": 0.05}, "structure": {"cell": {"a": 13.778, "b": 7.08, "c": 9.968, "beta": 127.37}, "sites": [["Cs", "4i", 0.1979, 0, 0.8083], ["Rb", "4i", 0.4163, 0, 0.6492], ["Si", "4i", 0.1143, 0, 0.1795], ["Se", "4i", 0.2981, 0, 0.2388], ["S", "4g", 0, 0.2285, 0], ["S", "4i", 0.1133, 0, 0.3859]], "relaxed_in": "r²SCAN+rVV10", "starting_structure": "a calculated one from the Open Quantum Materials Database"}, "ground_state": {"method": "r²SCAN+rVV10", "program": "dft", "energy_above_hull_meV_per_atom": 5, "magnetic_order": "none"}, "run_times": {"this_property": ["r²SCAN+rVV10 single point with band energies, 5 runs (12 atoms, 30 k-points): from 11 s (bands at 46 k-points) to 25 s (bands at 320 k-points) on 16 vCPUs (Intel Xeon), summing to 87 s.", "BoltzTraP2, band interpolation and Boltzmann transport (12 atoms, 7 bands, 554 irreducible k-points): 7 s on 4 vCPUs (AMD EPYC).", "Together these used 24 vCPU-minutes."]}}